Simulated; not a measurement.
{"formula": "CsRbBiF6", "space_group": "P-31c", "property": "refractive index and optical absorption", "method": {"name": "r²SCAN by independent particles, moved to HSE06's gap, without excitons, local fields, phonons or spin–orbit coupling", "program": "dft", "known_error": "We have no test on magnets, and in our tests on 54 other crystals with direct gaps over 1.2 eV, it missed the refractive index measured below the gap by 3% on average."}, "notes": ["The onsets share the error of HSE06's gap. We have no test on such magnets, and in our tests on 44 magnetic insulators of 3d metals HSE06 missed the measured gap by 0.7 eV on average.", "The remaining notes are on the crystal's structure and ground state.", "r²SCAN can choose the wrong magnetic order, or give one to a crystal that really has none."], "caution": "Some of these results are doubtful; see the notes after them.", "values": {"refractive_index_at_long_wavelengths": 1.51, "electronic_permittivity": 2.27, "refractive_index_at_589_nm": 1.49, "refractive_index_at_589_nm_by_polarisation": {"across c": 1.49, "along c": 1.48}, "birefringence_at_long_wavelengths": 0.026, "birefringence_at_589_nm": 0.018, "abbe_number": null, "onset_of_direct_absorption_at_1_per_μm_eV": 1.59, "onset_above_band_gap_eV": 0.02, "onset_of_direct_absorption_at_10_per_μm_eV": 1.64, "direct_absorption_at_589_nm_per_μm": 0, "efficiency_of_an_ideal_solar_cell_0.5_μm_thick_by_direct_absorption_percent": 4.2}, "structure": {"cell": {"a": 6.892, "c": 10.724}, "sites": [["Cs", "2b", 0, 0, 0], ["Rb", "2c", "1/3", "2/3", 0.25], ["Bi", "2d", "2/3", "1/3", 0.25], ["F", "12i", 0.0721, 0.4092, 0.6404]], "relaxed_in": "r²SCAN", "starting_structure": "a calculated one from the Alexandria database"}, "ground_state": {"method": "r²SCAN", "program": "dft", "energy_above_hull_meV_per_atom": 74, "magnetic_order": "antiferromagnetic"}, "notes_on_the_results": {"notes": ["Every transition is moved up by 0.90 eV, which makes the least direct gap 1.58 eV, as in HSE06. That is also its band gap, to within 0.02 eV.", "The figures along and across the crystal's axes are averaged over magnetic domains, but a difference between polarisations, such as a birefringence, is a single domain's, and may come mostly from its magnetic order.", "The transition across r²SCAN's least direct gap is forbidden or nearly so: its Kane energy 2|p|²/m is under 0.01 eV. No transition at that point up to 3.0 eV higher has a mean Kane energy of 1 eV. But absorption is strong just above that gap, so the transition across the least direct gap doesn't describe the edge.", "The polarisations' onsets lie close together: their spread, from where one reaches 1 per μm to where all do, is 0.01 eV.", "Up to 9 eV, the mean ε₂, smoothed by 0.1 eV, has 5 peaks, of which the lowest in energy and the most prominent are 0.51 at 1.6 eV, 1.8 at 4.5 eV, 4.3 at 6.2 eV and 1.1 at 6.8 eV.", "The mean index rises by 0.0614 from 656 to 486 nm, for an Abbe number of 7.9, which doesn't count, since the crystal absorbs at or near those wavelengths.", "The mean indices, the absorption, its onsets and the efficiency are from n and k averaged over the three principal polarisations, whose permittivities are the eigenvalues of the complex tensor. The electronic permittivity is the mean of those eigenvalues in the static limit, and so needn't be the mean index squared.", "Sunlight (AM1.5G) offers 26.6 mA/cm² above the band gap of 1.57 eV, of which a film 500 nm thick on a mirror, with no reflection at its front, absorbs 3.7. With only the radiative loss of a perfect absorber with that gap, a film's efficiency would be 4.2%. That is as uncertain as the absorption near the edge.", "At photon energies where a polarisation has a negative ε₁ and an ε₂ under 0.05, it reflects light and hardly absorbs it, so its k counts as zero in the absorption, the onsets and the efficiency.", "The shift exceeds the gap that it corrects, so the strength of the absorption near the edge is uncertain. Where that absorption is strong, the index is uncertain too, even at long wavelengths. In a magnet one shift for all transitions is crude, and those within an ion's own shell, which colour many such crystals, are missing. If p, d or f levels of Bi form a band edge, spin–orbit coupling mixes them, which can brighten a weak or forbidden transition, though not one that parity forbids.", "The order of its spins splits polarisations that the given structure makes alike, so the spread of the onsets is unsure, and the birefringence may owe something to that order.", "The remaining notes are on the crystal's structure and ground state.", "Each spin is spread over several atoms or lies between them. The spin density's absolute value adds up to 1.11 μB per formula unit, and the moments within atomic spheres, without their signs, to 0.87. The state that counts as parallel spins has a net moment of 1.00 μB per formula unit.", "The ground state's band edges weren't searched for again with spin–orbit coupling, so its gap with that may be too wide.", "Where a spin is spread over several atoms, as here, the gap in r²SCAN was typically about half of HSE06's in our tests.", "By the formula's charges, its Bi has a partly filled s shell, so in the real crystal those ions may split into two valences, and have no moments. In our tests the lowest forms of BaBiO₃, SrBiO₃ and BiO₂ had two Bi sites and no moments."]}, "run_times": {"this_property": ["HSE06 single point with band energies (36 atoms, 12 k-points, bands at 7 k-points, spin-polarised): 2.0 min on 32 vCPUs (Intel Xeon).", "r²SCAN single point with independent-particle optics, 2 runs (36 atoms, 72 k-points, spin-polarised): 5.3 min (1 k-point for the optics, 53 empty bands) and 1.8 h (161 empty bands, k·p interpolation between the k-points) on 16 vCPUs (Intel Xeon).", "Together these used 31 vCPU-hours."]}}